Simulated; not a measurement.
{"material": "Hf0.5Zr0.5O2 with Ge on 3.12% of the cation sites and Ce on 3.12% of the cation sites, stress-free", "series": ["Fluorite oxides with 1 Ge on cation sites and 1 Ce on cation sites, in a cell of 32 formula units, stress-free: the host changes", "Hf0.5Zr0.5O2 with 1 Ge on cation sites and 1 X on cation sites, in a cell of 32 formula units, stress-free: the element X changes", "Hf0.5Zr0.5O2 with n Ge on cation sites and n Ce on cation sites, in a cell of 32 formula units, stress-free: the number n changes"], "method": "Plane-wave PAW DFT in our DFT code, with static nuclei, in a neutral periodic cell of 32 formula units, Hf15Zr15GeCeO64. Structures were searched with the learned potential PET-MAD, which also proposed the steps, and relaxed on r²SCAN+rVV10's forces at the k-point (¼, ¼, ¼). Values in r²SCAN, PBEsol and LDA are each relaxed again in that functional, on its own lattice, and HSE06's are single points on the r²SCAN+rVV10 structures. Energies, gaps and charges are taken on four k-points that include Γ, after a search for lower electronic states, which also tries spin in the main method, and in the others if the gap is narrow. A gap is between the last filled and the first empty level there, a defect's included. The smooth cutoff is centred at 570 eV, or 510 eV in HSE06. The cell's edges are free and its angles held, but for the monoclinic phase's own. The polar phase's long axis is a, its polar and spacer layers alternate along b, and its polar axis is c. Space groups are those of the pure oxides. Each phase was tested for a plateau by relaxing its atoms further, towards 0.001 eV/Å, and then its cell if they moved, and any fall of over 0.5 meV per formula unit was kept. The cations are in one fixed quasi-random arrangement. VASP 6.6.1 repeated the r²SCAN+rVV10 points at (¼, ¼, ¼) and 600 eV. Coordinations are Hoppe's effective ones, with their weighted bond lengths. The search for the tetragonal phase leans against forms in which Hf and Zr lose their eighth bond, and of two searches for a sevenfold phase, one that keeps it whole is preferred to one that half collapses. Two cells' levels are lined up by the mean electrostatic potential at their O atoms. There is no vibrational, surface or interface energy.", "known_errors": ["The checks against measurements give mean differences, for r²SCAN+rVV10 unless another method is named. Our marks were set beforehand. A value's is in brackets, and changes between compositions or stresses have to be within 50% of their size, with 80% going the right way.", "The polar phase's lattice constants, against measured ones of HfO2 with Ce, Y or Zr and of ZrO2: 0.6% off on 16 values (mark 1%). This met our marks.", "The HSE06 gap, against a film of Hf0.5Zr0.5O2: 6% too high on 1 value (mark 10%). This met our marks.", "The tetragonal phase's energy over the monoclinic's at 0 K, against the heats of that change in hot HfO2 and ZrO2: 28% too high on 2 values (mark 30%); the change is 98% off. This missed our marks.", "Whether the dopants with which one lab found a high remanent polarisation (Y, La, Sr, Ba, Nd, Sm and Er) favour polar over monoclinic HfO2, at 6.25%, more than those with a low one (Al, Ga, In, Mg, Co and Ni): 42 of 42 pairs go the right way. This met our marks. The order within either group wasn't tested.", "Which way HfO2's phases move with more Y, Sr, Ba, Mg or Ce, against experiment: 5 of 6 go the right way. This met our marks. The wrong one is Mg's.", "Other dopants weren't checked, nor the effects of vacancies or strain.", "VASP's r²SCAN+rVV10 differs by 6% on 23 energies (of 36 meV per formula unit on average).", "In undoped crystals, on 33 energies (of 47 meV per formula unit on average), the differences from the RPA are 6% for r²SCAN+rVV10, 33% for r²SCAN, 13% for PBEsol, 35% for LDA and 50% for HSE06.", "A doped cell's stress-free phases are searched twice, the second time harder. So a lower form may remain.", "Another quasi-random arrangement of the dopants changed 84 energies between phases by 24% on average, and 28 meV per formula unit at most."], "doubts": ["Some of these results are doubtful; see the notes after them."], "energy_over_the_polar_phase_meV_per_formula_unit": {"monoclinic (P2₁/c)": {"r²SCAN+rVV10": -28.0, "r²SCAN": -45.0, "PBEsol": -45.9, "LDA": -33.3, "HSE06": -58.2, "r²SCAN+rVV10 in VASP": -28.6, "methods_agree_on_the_sign": "yes"}, "antipolar orthorhombic (Pbca)": {"r²SCAN+rVV10": 0.6, "r²SCAN": 6.2, "PBEsol": 1.8, "LDA": -1.4, "HSE06": 9.4, "r²SCAN+rVV10 in VASP": -0.1, "methods_agree_on_the_sign": "too close to tell"}, "tetragonal (P4₂/nmc)": {"r²SCAN+rVV10": 14.2, "r²SCAN": 17.0, "PBEsol": 14.2, "LDA": 0.4, "HSE06": 14.7, "r²SCAN+rVV10 in VASP": 16.4, "methods_agree_on_the_sign": "too close to tell"}, "non-polar orthorhombic (Pbcn)": {"r²SCAN+rVV10": 73.0, "r²SCAN": 36.0, "PBEsol": 71.7, "HSE06": 11.1, "r²SCAN+rVV10 in VASP": 76.7, "methods_agree_on_the_sign": "yes among these, but there is no value in LDA"}}, "lowest_of_these": {"r²SCAN+rVV10": "monoclinic", "r²SCAN": "monoclinic", "PBEsol": "monoclinic", "LDA": "monoclinic", "HSE06": "monoclinic", "r²SCAN+rVV10 in VASP": "monoclinic"}, "r²SCAN+rVV10_over_the_polar_phase_in_two_other_quasi_random_arrangements_searched_once_meV_per_formula_unit": [{"monoclinic": -30.2, "antipolar": -0.3, "tetragonal": 8.1, "Pbcn": 64.7}, {"monoclinic": -32.0, "antipolar": -0.3, "tetragonal": 12.7, "Pbcn": 65.4}], "changes": {"from": "Hf0.5Zr0.5O2, stress-free", "the monoclinic (P2₁/c) phase's energy over the polar phase's, in meV per formula unit": {"r²SCAN+rVV10": 10.9, "r²SCAN": 10.7, "PBEsol": 10.5, "LDA": 10.9, "HSE06": 7.4, "methods_agree_on_the_sign": "yes"}, "the antipolar orthorhombic (Pbca) phase's energy over the polar phase's, in meV per formula unit": {"r²SCAN+rVV10": 17.4, "r²SCAN": 19.2, "PBEsol": 15.8, "LDA": 14.5, "HSE06": 19.9, "methods_agree_on_the_sign": "yes"}, "the tetragonal (P4₂/nmc) phase's energy over the polar phase's, in meV per formula unit": {"r²SCAN+rVV10": -39.7, "r²SCAN": -39.4, "PBEsol": -36.3, "LDA": -38.8, "HSE06": -39.5, "methods_agree_on_the_sign": "yes"}, "the non-polar orthorhombic (Pbcn) phase's energy over the polar phase's, in meV per formula unit": {"r²SCAN+rVV10": -15.3, "r²SCAN": -10.5, "PBEsol": -13.8, "HSE06": -8.4, "methods_agree_on_the_sign": "yes among these, but there is no value in LDA"}, "the polar phase's gap, in eV": {"r²SCAN+rVV10": -2.21, "r²SCAN": -2.26, "PBEsol": -1.94, "LDA": -1.9, "HSE06": -1.72, "methods_agree_on_the_sign": "yes"}, "the polar phase's last filled and first empty levels, in eV": {"HSE06": [0.02, -1.7]}}, "phases": {"polar orthorhombic (Pca2₁)": {"search": "PET-MAD relaxed 51 starts, of which 51 kept this phase, and r²SCAN+rVV10 refined 2.", "r²SCAN+rVV10": {"a_b_c_A": [5.268, 5.042, 5.072], "volume_per_cation_site_A3": 33.67, "by_element": {"Ge": {"coordination": 5.7, "bond_A": 1.938, "bader_charge_e": 2.5}, "Hf": {"coordination": 6.7, "bond_A": 2.13, "bader_charge_e": 2.73}, "Zr": {"coordination": 6.6, "bond_A": 2.143, "bader_charge_e": 2.69}, "Ce": {"coordination": 6.7, "bond_A": 2.26, "bader_charge_e": 2.41}, "O": {"coordination": 3.3, "bond_A": 2.129, "bader_charge_e": -1.35}}, "mean_anion_shifts_from_fluorite_A": {"tetragonal_along_a": 0.365, "polar_along_c": 0.265, "antipolar_along_c": 0.277}, "rms_shift_from_the_pure_phase_A": 0.1}, "r²SCAN": {"a_b_c_A": [5.286, 5.053, 5.087]}, "PBEsol": {"a_b_c_A": [5.258, 5.038, 5.065]}, "LDA": {"a_b_c_A": [5.21, 5.001, 5.023]}, "gap_eV": {"r²SCAN+rVV10": 2.37, "r²SCAN": 2.32, "PBEsol": 2.09, "LDA": 2.15, "HSE06": 4.0}}, "monoclinic (P2₁/c)": {"search": "PET-MAD relaxed 51 starts, of which 51 kept this phase, and r²SCAN+rVV10 refined 2.", "r²SCAN+rVV10": {"a_b_c_A": [5.323, 5.122, 5.181], "angles_deg": [90.0, 90.0, 99.0], "volume_per_cation_site_A3": 34.88, "by_element": {"Ge": {"coordination": 5.6, "bond_A": 1.931, "bader_charge_e": 2.51}, "Hf": {"coordination": 6.7, "bond_A": 2.127, "bader_charge_e": 2.72}, "Zr": {"coordination": 6.6, "bond_A": 2.135, "bader_charge_e": 2.68}, "Ce": {"coordination": 6.6, "bond_A": 2.242, "bader_charge_e": 2.41}, "O": {"coordination": 3.4, "bond_A": 2.127, "bader_charge_e": -1.34}}}, "r²SCAN": {"a_b_c_A": [5.35, 5.141, 5.18], "angles_deg": [90.0, 90.0, 99.1]}, "PBEsol": {"a_b_c_A": [5.315, 5.119, 5.177], "angles_deg": [90.0, 90.0, 99.3]}, "LDA": {"a_b_c_A": [5.259, 5.075, 5.146], "angles_deg": [90.0, 90.0, 99.3]}, "gap_eV": {"r²SCAN+rVV10": 2.47, "r²SCAN": 2.44, "PBEsol": 2.2, "LDA": 2.26, "HSE06": 4.1}, "last_filled_and_first_empty_levels'_shifts_from_the_polar_phase_eV": {"HSE06": [0.04, 0.15]}}, "antipolar orthorhombic (Pbca)": {"search": "PET-MAD relaxed 59 starts, of which 59 kept this phase, and r²SCAN+rVV10 refined 3.", "r²SCAN+rVV10": {"a_b_c_A": [5.236, 5.021, 5.071], "volume_per_cation_site_A3": 33.32, "by_element": {"Ge": {"coordination": 5.7, "bond_A": 1.956, "bader_charge_e": 2.48}, "Hf": {"coordination": 6.8, "bond_A": 2.135, "bader_charge_e": 2.73}, "Zr": {"coordination": 6.8, "bond_A": 2.148, "bader_charge_e": 2.69}, "Ce": {"coordination": 6.7, "bond_A": 2.255, "bader_charge_e": 2.41}, "O": {"coordination": 3.4, "bond_A": 2.134, "bader_charge_e": -1.35}}}, "r²SCAN": {"a_b_c_A": [5.246, 5.035, 5.085]}, "PBEsol": {"a_b_c_A": [5.23, 5.016, 5.064]}, "LDA": {"a_b_c_A": [5.19, 4.977, 5.022]}, "gap_eV": {"r²SCAN+rVV10": 2.43, "r²SCAN": 2.39, "PBEsol": 2.18, "LDA": 2.23, "HSE06": 4.08}, "last_filled_and_first_empty_levels'_shifts_from_the_polar_phase_eV": {"HSE06": [0.03, 0.11]}}, "tetragonal (P4₂/nmc)": {"search": "PET-MAD relaxed 51 starts, of which 51 kept this phase, and r²SCAN+rVV10 refined 2.", "r²SCAN+rVV10": {"a_b_c_A": [5.195, 5.075, 5.07], "volume_per_cation_site_A3": 33.41, "by_element": {"Ge": {"coordination": 4.0, "bond_A": 1.791, "bader_charge_e": 2.49}, "Hf": {"coordination": 6.5, "bond_A": 2.134, "bader_charge_e": 2.74}, "Zr": {"coordination": 6.7, "bond_A": 2.153, "bader_charge_e": 2.7}, "Ce": {"coordination": 7.7, "bond_A": 2.297, "bader_charge_e": 2.42}, "O": {"coordination": 3.2, "bond_A": 2.126, "bader_charge_e": -1.35}}, "rms_shift_from_the_pure_phase_A": 0.13, "share_of_Hf_and_Zr_with_eight_bonds_of_those_that_vacancies_allow": 1}, "r²SCAN": {"a_b_c_A": [5.229, 5.085, 5.082]}, "PBEsol": {"a_b_c_A": [5.175, 5.069, 5.063]}, "LDA": {"a_b_c_A": [5.094, 5.037, 5.024]}, "gap_eV": {"r²SCAN+rVV10": 2.68, "r²SCAN": 2.6, "PBEsol": 2.38, "LDA": 2.48, "HSE06": 4.21}, "last_filled_and_first_empty_levels'_shifts_from_the_polar_phase_eV": {"HSE06": [-0.13, 0.08]}}, "non-polar orthorhombic (Pbcn)": {"search": "PET-MAD relaxed 51 starts, of which 51 kept this phase, and r²SCAN+rVV10 refined 2.", "r²SCAN+rVV10": {"a_b_c_A": [5.658, 4.964, 5.191], "volume_per_cation_site_A3": 36.44, "by_element": {"Ge": {"coordination": 5.9, "bond_A": 1.931, "bader_charge_e": 2.54}, "Hf": {"coordination": 5.8, "bond_A": 2.082, "bader_charge_e": 2.74}, "Zr": {"coordination": 5.8, "bond_A": 2.095, "bader_charge_e": 2.7}, "Ce": {"coordination": 5.8, "bond_A": 2.22, "bader_charge_e": 2.43}, "O": {"coordination": 2.9, "bond_A": 2.083, "bader_charge_e": -1.35}}}, "r²SCAN": {"a_b_c_A": [5.711, 4.952, 5.219]}, "PBEsol": {"a_b_c_A": [5.668, 4.954, 5.189]}, "gap_eV": {"r²SCAN+rVV10": 2.6, "r²SCAN": 2.58, "PBEsol": 2.34, "HSE06": 4.32}, "last_filled_and_first_empty_levels'_shifts_from_the_polar_phase_eV": {"HSE06": [-0.32, 0.0]}}}, "r²SCAN+rVV10_structure_of_the_polar_phase": {"cell_A": [[10.535, 0.0, 0.0], [0.0, 10.084, 0.0], [0.0, 0.0, 10.143]], "fractional_positions": {"Ge": "0.0313 0.9962 0.0167", "Hf": "0.0157 0.0114 0.4967; 0.9772 0.2395 0.7514; 0.0102 0.5070 0.5064; 0.9844 0.7387 0.2513; 0.2663 0.2396 0.5029; 0.2645 0.7451 0.5033; 0.4876 0.2394 0.2472; 0.4818 0.2449 0.7497; 0.5169 0.5098 0.9967; 0.5170 0.5103 0.4999; 0.4875 0.7427 0.2509; 0.7299 0.0118 0.7467; 0.7627 0.2421 0.9951; 0.7676 0.2424 0.4947; 0.7661 0.7485 0.0028", "Zr": "0.9848 0.2352 0.2416; 0.0134 0.5107 0.9966; 0.9844 0.7493 0.7520; 0.2397 0.0068 0.2517; 0.2271 0.0087 0.7530; 0.2617 0.2405 0.9975; 0.2317 0.5092 0.7472; 0.2651 0.7395 0.0016; 0.5135 0.0077 0.9974; 0.5156 0.0119 0.4990; 0.4834 0.7422 0.7495; 0.7362 0.0064 0.2457; 0.7354 0.5058 0.2486; 0.7352 0.5107 0.7492; 0.7664 0.7448 0.4996", "Ce": "0.2399 0.5011 0.2575", "O": "0.1370 0.1333 0.1230; 0.1181 0.1474 0.3756; 0.1319 0.1491 0.6298; 0.0915 0.1269 0.8829; 0.0656 0.4007 0.1696; 0.1762 0.4087 0.4488; 0.0602 0.4135 0.6867; 0.1804 0.4068 0.9265; 0.1282 0.6488 0.1247; 0.1124 0.6467 0.3818; 0.1323 0.6475 0.6265; 0.1155 0.6465 0.8754; 0.0649 0.9097 0.1792; 0.1834 0.9123 0.4311; 0.0643 0.9125 0.6743; 0.1799 0.9125 0.9404; 0.3882 0.1011 0.1254; 0.3685 0.1103 0.3747; 0.3823 0.1084 0.6247; 0.3568 0.1102 0.8730; 0.3195 0.3267 0.1729; 0.4244 0.3501 0.4191; 0.3161 0.3415 0.6780; 0.4315 0.3429 0.9274; 0.3923 0.6115 0.1222; 0.3721 0.6161 0.3814; 0.3831 0.6080 0.6248; 0.3647 0.6048 0.8753; 0.3170 0.8372 0.1835; 0.4321 0.8460 0.4290; 0.3115 0.8416 0.6820; 0.4284 0.8429 0.9266; 0.6373 0.1429 0.1231; 0.6177 0.1469 0.3730; 0.6335 0.1494 0.6236; 0.6045 0.1438 0.8743; 0.5660 0.4089 0.1756; 0.6787 0.4088 0.4277; 0.5646 0.4121 0.6783; 0.6813 0.4105 0.9258; 0.6377 0.6442 0.1239; 0.6169 0.6446 0.3742; 0.6341 0.6449 0.6239; 0.6143 0.6469 0.8755; 0.5687 0.9077 0.1771; 0.6833 0.9124 0.4276; 0.5629 0.9118 0.6783; 0.6826 0.9109 0.9270; 0.8966 0.0972 0.1023; 0.8678 0.1056 0.3658; 0.8829 0.1074 0.6159; 0.8427 0.1280 0.8559; 0.8158 0.3328 0.1773; 0.9305 0.3427 0.4225; 0.8167 0.3468 0.6682; 0.9265 0.3484 0.9238; 0.8844 0.6036 0.1270; 0.8655 0.6066 0.3769; 0.8841 0.6117 0.6280; 0.8640 0.6201 0.8776; 0.8171 0.8365 0.1828; 0.9335 0.8440 0.4279; 0.8156 0.8447 0.6803; 0.9372 0.8624 0.9372"}}, "notes_on_the_results": {"doubts": ["In LDA, the Pbcn phase relaxed to a structure nearer to the tetragonal phase. It ended 0.14 Å rms from the pure tetragonal phase, with 0 atoms over 0.7 Å from its sites, and 10% of the way to the polar phase."]}, "run_times": ["one phase's search with PET-MAD, and its r²SCAN+rVV10 relaxations in our DFT code, 20 runs (96 atoms): 120 to 530 s each on 8 vCPUs (AMD EPYC, AMD EPYC 9755, Intel Xeon).", "tighter r²SCAN+rVV10 relaxations of the phases in our DFT code, 15 runs (96 atoms): 60 to 226 s each on 8 vCPUs (AMD EPYC 9755).", "r²SCAN+rVV10 single points in our DFT code, with a search for lower electronic states and Bader charges (96 atoms): 2,594 s on 8 vCPUs (AMD EPYC 9755).", "the phases, bands and saddle relaxed again in r²SCAN, in our DFT code, with steps from PET-MAD (96 atoms): 2,437 s on 8 vCPUs (AMD EPYC 9755).", "tighter r²SCAN relaxations of the phases in our DFT code (96 atoms): 463 s on 8 vCPUs (AMD EPYC 9755).", "r²SCAN single points in our DFT code, with a search for lower electronic states (96 atoms): 1,310 s on 8 vCPUs (AMD EPYC 9755).", "the phases, bands and saddle relaxed again in PBEsol, in our DFT code, with steps from PET-MAD (96 atoms): 1,713 s on 8 vCPUs (AMD EPYC 9755).", "tighter PBEsol relaxations of the phases in our DFT code (96 atoms): 285 s on 8 vCPUs (AMD EPYC 9755).", "PBEsol single points in our DFT code, with a search for lower electronic states (96 atoms): 621 s on 8 vCPUs (AMD EPYC 9755).", "the phases, bands and saddle relaxed again in LDA, in our DFT code, with steps from PET-MAD (96 atoms): 3,669 s on 8 vCPUs (AMD EPYC 9755).", "tighter LDA relaxations of the phases in our DFT code (96 atoms): 210 s on 8 vCPUs (AMD EPYC 9755).", "LDA single points in our DFT code, with a search for lower electronic states (96 atoms): 581 s on 8 vCPUs (AMD EPYC 9755).", "HSE06 single points in our DFT code, with a search for lower electronic states, 2 runs (96 atoms): 107 to 110 s each on one H100.", "r²SCAN+rVV10 single points in our DFT code, with a search for lower electronic states, 3 runs (96 atoms): 312 to 416 s each on 8 vCPUs (AMD EPYC 9755)."]}